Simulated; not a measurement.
{"formula": "Ca2Mg2Zn15", "space_group": "R-3m", "property": "plasma frequency and Fermi velocity", "method": {"name": "r²SCAN", "program": "The DFT code and BoltzTraP2 26.3.1", "known_error": "In our tests on 28 metals, its plasma frequencies missed the measured ones by 13% in the median and were mostly too high, most of all in the magnets Fe and FeSn, at 1.7 and 2.6 times the measured."}, "notes": ["BoltzTraP2 interpolated the bands from 1353 irreducible k-points. The sums over the Fermi surface are at 300 K, without spin–orbit coupling. The plasma frequency is Drude's, unscreened. All electrons are taken to have one mean free path λ, which isn't calculated. Correlations that make electrons heavier are left out."], "values": {"plasma_frequency_eV": 5.14, "rms_fermi_velocity_1e5_m_per_s": 7.35, "resistivity_times_mean_free_path_1e-16_ohm_m2": 14.6, "lowest_plasma_frequency_eV": 4.88, "highest_plasma_frequency_eV": 5.26, "resistivity_times_mean_free_path_along_best_axis_1e-16_ohm_m2": 14.2, "resistivity_times_mean_free_path_along_worst_axis_1e-16_ohm_m2": 15.6}, "structure": {"cell": {"a": 9.07, "c": 13.144}, "sites": [["Ca", "6c", 0, 0, 0.3454], ["Mg", "6c", 0, 0, 0.1057], ["Zn", "9d", 0.5, 0, 0.5], ["Zn", "18f", 0.297, 0, 0], ["Zn", "18h", 0.1623, 0.8377, 0.4858]], "relaxed_in": "r²SCAN", "starting_structure": "a calculated one from the Alexandria database"}, "ground_state": {"method": "r²SCAN", "program": "dft", "energy_above_hull_meV_per_atom": 29, "magnetic_order": "none"}, "notes_on_the_results": {"notes": ["The plasma frequency is 5.26 eV in the ab plane and 4.88 along c, with a root mean square of 5.14. On their own k-mesh, these sums have 0.31 states per eV and atom at the Fermi level.", "The resistivity times λ is 14.2 × 10⁻¹⁶ Ω m² in the ab plane and 15.6 along c, with a harmonic mean of 14.6."]}, "run_times": {"this_property": ["r²SCAN single point with band energies, 9 runs (19 atoms, 175 k-points): from 10 s (bands at 35 k-points) to 1.7 min (bands at 1,353 k-points) on 16 vCPUs (AMD EPYC), summing to 7.0 min.", "BoltzTraP2, band interpolation and Boltzmann transport, 5 runs (19 atoms, 6 bands): from 4 s (35 irreducible k-points) to 20 s (1,353 irreducible k-points) on 4 vCPUs (AMD EPYC), summing to 48 s.", "Together these used 1.9 vCPU-hours."]}}